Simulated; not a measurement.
{"formula": "YFe2O4", "space_group": "C2/m", "property": "magnetic ordering temperature, exchange couplings and magnons", "method": {"name": "r²SCAN linear response, with a classical Monte Carlo", "program": "The DFT code and UppASD 6.0.2", "known_error": "For each of ten metals of 3d elements in our tests, it gave too high an ordering temperature, by a factor of up to two, and for SrFeO₃ by four."}, "notes": ["These values belong to the calculated collinear order, which may well not be the real one, and another order would have others.", "The spins are turned slightly, with all the electrons free to relax, and the energy is mapped on E = −Σ J e·e over pairs of unit vectors, so a positive J favours parallel spins.", "The response is on a k-mesh of 600 points, with 152 empty bands and a smearing of 0.1 eV.", "The response leaves out the U with which the crystal was relaxed.", "The model leaves out anisotropy, which can hold a collinear order against a small gain.", "The Curie–Weiss temperature is much rougher than an ordering temperature, and can have the wrong sign where couplings compete.", "A coupling's neighbours are the number of such pairs that an atom of its first site has, on average.", "An element's sites are numbered as they come in the structure.", "The remaining notes are on the crystal's structure and ground state.", "A real form can lie above another if it is made at high pressure or temperature. DFT can also misrank two forms, as r²SCAN puts rutile above anatase, and hcp Co above bcc.", "r²SCAN+U can choose the wrong magnetic order, or give one to a crystal that really has none.", "With a U, an order of the d orbitals can distort a crystal far more than it really does."], "caution": "Some of these results are doubtful; see the notes after them.", "values": {"neel_temperature_K": null, "mean_field_temperature_K": null, "curie_weiss_temperature_K": 39, "model_keeps_the_order": false, "magnon_bandwidth_meV": null, "mean_spins_with_what_they_induce_μB": {"Fe": 4.37}, "chief_couplings": [{"pair": "Fe–Fe", "distance_Å": 3.05, "neighbours": 2, "spins": "parallel", "J_meV": 40.0}, {"pair": "Fe–Fe", "distance_Å": 3.08, "neighbours": 1, "spins": "opposed", "J_meV": 9.6}, {"pair": "Fe–Fe", "distance_Å": 3.51, "neighbours": 4, "spins": "opposed", "J_meV": -12.7}, {"pair": "Fe–Fe", "distance_Å": 3.51, "neighbours": 2, "spins": "parallel", "J_meV": -8.6}, {"pair": "Fe–Fe", "distance_Å": 5.82, "neighbours": 2, "spins": "parallel", "J_meV": -3.3}, {"pair": "Fe–Fe", "distance_Å": 5.82, "neighbours": 2, "spins": "opposed", "J_meV": -0.9}, {"pair": "Fe–Fe", "distance_Å": 6.09, "neighbours": 4, "spins": "opposed", "J_meV": 1.0}, {"pair": "Fe–Fe", "distance_Å": 6.09, "neighbours": 2, "spins": "parallel", "J_meV": -0.1}, {"pair": "Fe–Fe", "distance_Å": 6.3, "neighbours": 1, "spins": "parallel", "J_meV": -0.38}, {"pair": "Fe–Fe", "distance_Å": 6.3, "neighbours": 2, "spins": "opposed", "J_meV": -0.22}, {"pair": "Fe–Fe", "distance_Å": 7.03, "neighbours": 2, "spins": "parallel", "J_meV": -1.5}, {"pair": "Fe–Fe", "distance_Å": 7.03, "neighbours": 4, "spins": "parallel", "J_meV": 0.2}]}, "measured": ["Measured on YFe2O4 (R-3m): Curie-Weiss temperature -400 K (single crystal, oxygen-deficient, non-stoichiometric, magnetic susceptibility)."], "structure": {"cell": {"a": 6.093, "b": 3.51, "c": 8.498, "beta": 103.59}, "sites": [["Y", "2a", 0, 0, 0], ["Fe", "4i", 0.2144, 0, 0.6389], ["O", "4i", 0.129, 0, 0.3845], ["O", "4i", 0.2923, 0, 0.8749]], "relaxed_in": "r²SCAN+U (U = 2.5 eV on Fe)", "starting_structure": "a calculated one from the Materials Project"}, "ground_state": {"method": "r²SCAN+U", "program": "dft", "energy_above_hull_meV_per_atom": 62, "magnetic_order": "antiferromagnetic"}, "notes_on_the_results": {"notes": ["An oxide or a halide without a gap is often a false metal, whose couplings can be far from the real crystal's.", "In this calculation it is a metal. The moment on O1 (0.15 μB) counts as induced, and not as a spin.", "All of one atom's couplings add up to: Fe +95.5 meV. In such a sum each counts as positive where it favours this order. The model fades them out between 7 and 14 Å, and each sum is of the faded ones, though the chief couplings are given whole. In the model, parallel spins lie 43 meV per spin above this order, with the structure held.", "Cooled in UppASD, the model ends in a spiral or canted state, 1.9 meV per spin below this order. That gain is 3.7% of the cooled state's energy. In that state the Fe–Fe pairs at 3.05 Å that are parallel in this order have a mean cosine of +0.89, and the Fe–Fe pairs at 3.51 Å that are parallel in this order have a mean cosine of +0.57.", "In a classical Monte Carlo (UppASD) the cooled state orders at 122 K, against 383 K in mean field. Since that state isn't the collinear order that was calculated, neither of its temperatures is given as a value. Couplings from small turns may not hold so far from the calculated order, so they suggest only that turning some spins would lower it. In one direction its order has next to no stiffness, since its layers or chains are hardly coupled or since couplings cancel, and a lone layer or chain of such spins never quite orders. So the Monte Carlo's figure is only an estimate: the temperature at which the order spreads across the finite sample that was simulated, or across one of its layers. Whether and where the real crystal orders would depend on its anisotropy and on quantum fluctuations, which are left out.", "Once relaxed, the crystal with parallel spins lies only 8.6 meV per spin above this order, which is far less than in the model. So that state has another structure or other moments, which the model leaves out.", "The remaining notes are on the crystal's structure and ground state.", "The crystal's structure is within 0.1 Å of space group R-3m.", "The crystal's relaxation began in space group R-3m with 7 atoms in the primitive cell, and didn't keep that symmetry.", "Another structure of this formula, one from the Materials Project in space group P2_1/m, lies 27 meV per atom below the crystal.", "The lowest calculated mixture of competing phases rests on the fitted energy of Fe, with which that metal's compounds are usually off by 0.1 eV for each of its atoms, and seldom by over 0.3. Alloys and other metal-rich compounds of Fe are left out in r²SCAN+U, and one of them might lower the mixture.", "The crystal comes out as a metal with its U, which suits insulators: a U favours moments, and an order of charges or orbitals that would open a gap can be missed."]}, "run_times": {"this_property": ["r²SCAN single point (14 atoms, 96 k-points, spin-polarised, light settings): 2.4 min on 4 vCPUs (AMD EPYC).", "r²SCAN single point with exchange couplings (14 atoms, 600 k-points, spin-polarised): 73 min on 16 vCPUs (AMD EPYC).", "UppASD, classical Heisenberg Monte Carlo temperature scan with the model's ground state (4 spins and 510 couplings per cell, supercells of some thousands of spins): 1.9 min on 16 vCPUs (AMD EPYC).", "Together these used 20 vCPU-hours."]}}